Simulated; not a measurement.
{"step": "Al(hfac)(CH3)2* → Al(hfac)(CH3)* + CH3*", "abbreviations": {"hfac": "hexafluoroacetylacetonate, C5HO2F6"}, "face": "η₂-CuAl(001)", "about": "Part of a network of reactions for the thermal atomic layer deposition of CuAl on itself. The slab was cut from the crystal at rev-vdW-DF2's lattice (a = 12.064, b = 4.085, c = 6.914 Å), and is 11.3 Å thick, with its lowest 70% of atoms held and Al and Cu outermost. That cell is monoclinic, with β = 124.9°. In rev-vdW-DF2 it had the lowest surface energy of 43 endings of 6 low-index faces that aren't polar, each in its smallest cell, at chemical potentials midway between those of the film's equilibria with its two neighbouring solids. In rev-vdW-DF2's tests of this slab with Cl, CO and an adatom, a finer k-mesh than the energies' moved an energy of adsorption by up to 0.02 eV (1.6%), a wider cell (where the site was the same) by 0.01 eV (1.1%), and more held layers by 0.05 eV (3.6%), where the percentages are of those energies' mean size. The film is taken to be this form of the crystal, though it may grow in another, or be amorphous.", "method": "Plane-wave PAW DFT in our DFT code. rev-vdW-DF2 made the structures and vibrations, from starts that learned potentials proposed, and r²SCAN+rVV10, optB88-vdW and RPBE are single points on those structures. optB88-vdW is close kin to rev-vdW-DF2, so their agreement shows little, and RPBE has no dispersion, so it binds large fragments too weakly. A star marks what is adsorbed. Each fragment is alone in its cell on a clean face, where a film that grows is crowded and rough. Energies are electronic, with no zero-point energy unless they say so. The slab is Al72Cu66, with its lowest 96 atoms held, in a cell of 1.48 nm² by 32.5 Å, with a dipole correction. Its k-mesh is 2×2 shifted for structures and 3×3 shifted for energies, which are extrapolated from a Gaussian smearing of 0.2 eV. Each energy had a search for lower electronic states. rev-vdW-DF2's also tested for a magnet, and the other methods have spin only where it found one. Wavenumbers are with the slab held still, so by the reduced mass the stretch of a bond to one of its atoms is too low, by up to about half where that atom is much the lighter. Reactants and products are each at their lowest found, and apart, from runs that aren't among those timed here. Free molecules and solids were relaxed in rev-vdW-DF2 too, in cells and meshes of their own, and each method has one cutoff for them and the slab. Atoms count as bonded within 1.22 times the sum of their covalent radii plus 0.1 Å, and hollows of different stacking aren't told apart.", "search": "The learned potential PET-MAD began 18 scans and 40 guesses with the bonds half made, and refined the lowest, which it also tried at 24 other places. Another learned potential climbed from 32 copies of the lowest tops. DFT tried 4 of the lowest paths, and a lower one may exist. Moves between sites and conformers are taken to be faster than the step. One calculator jumped between all these structures, which is the likely cause of any warning on its trajectory's energy.", "known_errors": ["Against 15 barriers of small molecules on Ru, Rh, Ir and NiAl, derived from measurements (three are those of functionals that match molecular beams, one of them RPBE), the mean absolute error was 0.41 eV (46% of the mean size) in rev-vdW-DF2, 0.50 (55%) in r²SCAN+rVV10, 0.35 (39%) in optB88-vdW and 0.16 (18%) in RPBE. On average rev-vdW-DF2 put the 7 from the gas 0.56 eV (77%) too low, the 5 splittings on the surface 0.29 eV (31%) too low and the 3 recombinations 0.28 eV (22%) too high. In rev-vdW-DF2, 29 differences between them of over 0.2 eV (0.87 on average) were 58% off, and 86% had the right sign. So rev-vdW-DF2 missed our pass mark (0.2 eV and 25%, with differences under 50% off and 85% right in sign). RPBE met it. Trends between faces are barely tested. No measured case had a halogen, a precursor or a large ligand, or was on Mo or a silicide.", "In all 26 whole reactions that were checked against tabulated enthalpies (of metal halides, carbonyls and RuO₄), all four methods put the way from the gaseous precursor to the film too far uphill, by a mean 1.6 to 1.9 eV a molecule (47% to 57% of the mean size). Their spread doesn't show this error, and how it's shared among the steps is unknown.", "A random 162 steps were searched again on PET-MAD alone, about three times as hard and from another seed. In rev-vdW-DF2 its top was over 0.1 eV lower (about 14% of a typical barrier) in 24, and that much higher in 11. Only 10 of the lower ones were converged saddles that lead to the products, and those were at most 0.5 eV lower.", "As a test of the program alone, VASP made r²SCAN+rVV10 single points on the same structures for 1099 steps of smaller fragments without spin. Its barriers differed from our DFT code's by a mean 0.004 eV (0.6% of their mean size), and by at most 0.03."], "outcome": "The top is a saddle that was converged on DFT's forces, with a negative curvature along its mode. DFT relaxations from its two sides gave the structures before and after it. Those could stop at 0.05 eV/Å, so either may be a shelf and no true minimum.", "top_above_the_reactants_eV": {"rev-vdW-DF2": 0.58, "r²SCAN+rVV10": 0.59, "optB88-vdW": 0.6, "RPBE": 0.57, "range": "0.03 eV, 5% of their mean size (0.02 eV without RPBE)"}, "top_above_the_free_molecule_eV": {"rev-vdW-DF2": -2.19, "r²SCAN+rVV10": -2.46, "optB88-vdW": -2.46, "RPBE": -0.12, "range": "2.34 eV, 129% of their mean size (0.27 eV without RPBE)", "signs": "agree"}, "reaction_energy_eV": {"rev-vdW-DF2": -0.59, "r²SCAN+rVV10": -0.55, "optB88-vdW": -0.59, "RPBE": -0.76, "range": "0.21 eV, 34% of their mean size (0.04 eV without RPBE)", "signs": "agree"}, "rates": {"about": "By transition-state theory, at kT/h over the highest in free energy of the top and the two sides, with no tunnelling, diffusion or count of equivalent paths. Where two fragments meet, a constant is per site, and is to be multiplied by both coverages. The adsorbate's atoms vibrate harmonically on a rigid slab, with imaginary modes and those under 50 cm⁻¹ raised to that, which understates the entropy of what is loosely bound.", "°C": [200, 300, 400], "forward": {"rev-vdW-DF2_zero_point_change_to_the_top_eV": -0.02, "rev-vdW-DF2_prefactor_over_the_top_at_300_°C_per_s": "6.0e+12", "log10_rate_constant_per_s": {"rev-vdW-DF2": [6.7, 7.8, 8.6], "r²SCAN+rVV10": [6.7, 7.8, 8.5], "optB88-vdW": [6.5, 7.6, 8.4], "RPBE": [6.9, 7.9, 8.7], "range": [0.4, 0.3, 0.3], "range_without_RPBE": [0.2, 0.2, 0.2]}}, "backward": {"rev-vdW-DF2_zero_point_change_to_the_top_eV": -0.01, "rev-vdW-DF2_prefactor_over_the_top_at_300_°C_per_s": "1.0e+12", "log10_rate_constant_per_s": {"rev-vdW-DF2": [-0.4, 1.8, 3.3], "r²SCAN+rVV10": [0.0, 2.1, 3.5], "optB88-vdW": [-0.6, 1.6, 3.1], "RPBE": [-2.1, 0.4, 2.1], "range": [2.1, 1.7, 1.4], "range_without_RPBE": [0.6, 0.5, 0.4]}}, "from_the_gas": {"about": "Of an ideal gas that is trapped at every collision, and then either leaves or takes this step, on 15 sites a nm².", "collisions_per_site_and_s_at_10_Pa": [5000.0, 4500.0, 4200.0], "log10_chance_per_collision": {"rev-vdW-DF2": [0.0, 0.0, 0.0], "r²SCAN+rVV10": [0.0, 0.0, 0.0], "optB88-vdW": [0.0, 0.0, 0.0], "RPBE": [-6.3, -6.5, -6.6], "range": [6.3, 6.5, 6.6], "range_without_RPBE": [0.0, 0.0, 0.0]}}}, "in_rev-vdW-DF2": {"apart": {"Al(hfac)(CH3)2*": "O to 1 Al (×2); C to 1 Al", "Al(hfac)(CH3)*": "Al to 2 Al and 1 Cu; O to 1 Al (×2); C to 1 Al", "CH3*": "C to 1 Al"}, "along_the_path": {"before": {"eV_against_the_top_on_the_structures_mesh": -0.58, "parting_Al1–C2_Å": 1.97, "bonded": "O to 1 Al (×2); C to 1 Al"}, "top": {"eV_against_the_top_on_the_structures_mesh": 0.0, "parting_Al1–C2_Å": 2.48, "bonded": "Al to 1 Al; C to 1 Al (×2); O to 1 Al (×2)"}, "after": {"eV_against_the_top_on_the_structures_mesh": -0.9, "parting_Al1–C2_Å": 3.09, "bonded": "Al to 2 Al and 1 Cu; C to 1 Al (×2); O to 1 Al (×2)"}}, "at_the_top": {"bonds_to_the_slab_Å": {"Al1–Al(s)": [3.16], "C2–Al(s)": [2.04], "O10–Al(s)": [2.02], "C14–Al(s)": [2.2], "O15–Al(s)": [1.93]}, "own_bonds_Å": {"Al1–C2": 2.48, "Al1–H5": 1.97, "Al1–C6": 1.93, "Al1–O10": 1.84, "O10–C11": 1.41, "C11–C12": 1.35, "C12–C14": 1.47, "Al1–O15": 1.84, "C14–O15": 1.48, "C14–C16": 1.52, "C16–F17": 1.37, "C16–F18": 1.36, "C16–F19": 1.36, "C11–C20": 1.5, "C20–F21": 1.36, "C20–F22": 1.36, "C20–F23": 1.35}, "bader_charge_e": -1.9, "bader_charges_e": {"Al1": 2.35, "C2": -0.69, "C6": -0.73, "O10": -1.42, "C11": 0.41, "C12": -0.03, "C14": 0.0, "O15": -1.43, "C16": 1.7, "F17": -0.62, "F18": -0.66, "F19": -0.64, "C20": 1.73, "F21": -0.61, "F22": -0.65, "F23": -0.63}, "work_function_eV": {"clean": 4.1, "with_it": 4.06}, "largest_move_of_a_slab_atom_Å": 0.39, "wavenumbers_cm-1": "100i 33 46 51 55 60 65 80 96 100 132 141 155 163 172 197 220 234 268 273 288 319 344 353 404 441 456 469 498 530 541 550 580 583 613 632 667 676 690 692 736 759 809 830 863 905 992 996 1035 1046 1072 1093 1129 1175 1196 1260 1286 1388 1398 1401 1403 1607 2681 2945 2974 3018 3026 3036 3098", "structure_Å": "Al1 0.00 0.00 2.74; C2 -1.37 1.98 2.15; H3 -0.31 2.23 2.32; H4 -1.96 2.41 2.97; H5 -1.64 0.90 2.12; C6 -0.39 -0.12 4.64; H7 0.38 -0.71 5.17; H8 -0.43 0.88 5.08; H9 -1.36 -0.61 4.81; O10 1.48 0.87 2.10; C11 2.56 0.18 2.66; C12 2.63 -1.17 2.71; H13 3.48 -1.60 3.24; C14 1.71 -2.13 2.09; O15 0.37 -1.56 1.84; C16 1.54 -3.35 2.99; F17 1.00 -3.05 4.20; F18 0.74 -4.30 2.45; F19 2.75 -3.93 3.23; C20 3.48 1.06 3.47; F21 2.82 1.55 4.56; F22 3.92 2.14 2.78; F23 4.56 0.38 3.91; Al(s) -0.47 -1.67 0.11; Al(s) -1.86 2.27 0.19; Al(s) 1.70 1.27 0.13; Al(s) 2.79 -2.57 0.22"}}, "notes": ["Whatever has over nine atoms other than H is in a wider cell than the rest. Each energy is taken against its own cell's clean slab.", "No barrier was sought between the gas and its adsorbed state."], "run_times": ["a search for a fragment's poses with the learned potential PET-MAD (161 atoms): 1,717 s on 16 vCPUs (AMD EPYC).", "a search for a step's saddles with the learned potential PET-MAD (161 atoms): 3,443 s on 16 vCPUs (Intel Xeon).", "rev-vdW-DF2 search for a saddle and its ends in our DFT code, with the learned potential PET-MAD choosing the steps, 2 runs (161 atoms): 2,381 to 2,414 s each on 16 vCPUs (AMD EPYC, Intel Xeon).", "rev-vdW-DF2 relaxation of a slab in our DFT code (138 atoms): 83 s on 16 vCPUs (AMD EPYC).", "rev-vdW-DF2 single point on a slab in our DFT code, with a search for lower electronic states, 2 runs (138 atoms): 90 to 784 s each on 16 vCPUs (AMD EPYC).", "r²SCAN+rVV10 single point on a slab in our DFT code, with a search for lower electronic states, 2 runs (138 to 161 atoms): 339 to 732 s each on 16 vCPUs (AMD EPYC, Intel Xeon).", "optB88-vdW single point on a slab in our DFT code, with a search for lower electronic states, 2 runs (138 to 161 atoms): 152 to 286 s each on 16 vCPUs (AMD EPYC, Intel Xeon).", "RPBE single point on a slab in our DFT code, with a search for lower electronic states, 2 runs (138 to 161 atoms): 117 to 142 s each on 16 vCPUs (AMD EPYC).", "searches for saddles and their ends with a learned potential, and not DFT (161 atoms): 22 s on one shared H100.", "a run of our DFT code that needed more memory (161 atoms): 729 s on 16 vCPUs (Intel Xeon).", "rev-vdW-DF2 single point on a slab in our DFT code, with a search for lower electronic states (161 atoms): 1,585 s on 32 vCPUs (Intel Xeon).", "rev-vdW-DF2 force constants of an adsorbate by finite differences in our DFT code, 4 runs (161 atoms): 1,248 to 2,669 s each on 16 vCPUs (AMD EPYC, Intel Xeon)."]}